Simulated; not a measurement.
{"formula": "SrGeSe2", "space_group": "C2/c", "property": "lattice thermal conductivity", "of": {"temperature_K": 300}, "method": {"name": "the phonons' Boltzmann equation with three-phonon, four-phonon and isotope scattering, and wave-like tunnelling between branches, on forces from r²SCAN+rVV10", "program": "The DFT code, phono3py 4.13 and FourPhonon 1.3, with our own scripts for the force constants", "known_error": "In our tests near 300 K, some in PBEsol, crystals that were too anharmonic for this method or had imaginary modes came out at 0.3 to 4 times the measured value."}, "notes": ["The crystal is taken as perfectly ordered, and any mixing of its elements on one kind of site, as in a solid solution, would usually lower the conductivity, and greatly if their masses differ widely.", "Wavevectors q are in the reciprocal axes of the conventional cell.", "The remaining notes are on the crystal's structure and ground state.", "The gap in r²SCAN+rVV10 is typically 20 to 30% too narrow, by our tests."], "caution": "Some of these results are doubtful; see the notes after them.", "values": {"conductivity_W_per_m_K": null}, "structure": {"cell": {"a": 8.542, "b": 8.801, "c": 7.221, "beta": 123.76}, "sites": [["Sr", "4e", 0, 0.1305, 0.25], ["Ge", "4e", 0, 0.5868, 0.25], ["Se", "8f", 0.2224, 0.3998, 0.2384]], "relaxed_in": "r²SCAN+rVV10", "starting_structure": "a calculated one from the Alexandria database"}, "ground_state": {"method": "r²SCAN+rVV10", "program": "dft", "energy_above_hull_meV_per_atom": 87, "magnetic_order": "none"}, "notes_on_the_results": {"notes": ["The conductivity isn't settled, since at 300 K the calculated widths of its phonons are on average 12.6% of their frequencies, and we trust this perturbation theory only up to 8%. Without four-phonon scattering, whose calculated rates are unsure once they are so high, the mean width would be 4.8%. The fitted force constants give no imaginary phonon.", "The solution itself came to 0.88 W/(m K), as a mean over directions. That and the figures below may be far off, and count as no values. In our tests, crystals that were too anharmonic mostly came out at 0.4 to 0.9 times their measured conductivities, but CuI at 4 times. The force constants were fitted to the forces in 178 randomly displaced supercells, with Born charges found by perturbation theory with r²SCAN.", "By direction, the solution came to 0.95 W/(m K) along a, 0.86 along b and 0.84 along c, and its principal values are 0.81, 0.86 and 0.95. The lowest lies 10° from the normal to a and b.", "The heat capacity is 1.42 MJ/(m³ K). In displacements as large as classical thermal motion's, the cubic forces are 23% of the harmonic ones. The strongest bonds set that figure, which says little of a loosely held atom. Over all the modes, most of which carry little heat, the phonons' widths are on average 12.6% of their frequencies, and would be 4.8% without four-phonon scattering. Four-phonon collisions make 33% of the scattering of those that carry the heat.", "Half of the heat is carried by phonons below 60 cm⁻¹, and nine tenths below 159, in a spectrum that reaches 218. Half is carried by free paths of over 2.2 nm, in modes that hold 4.4% of the heat capacity. Half is carried by phonons that are faster than 1.8 km/s, and half by those that live longer than 1.4 ps. These medians follow whichever modes still carry the heat, so more scattering can raise them.", "By frequency, in steps of 20 cm⁻¹ from zero, the shares of the heat are 22, 19, 8, 8, 7, 11, 7, 7, 3 and 5%, with 2% above 200. By branch, counted from the lowest at each wavevector, the first 6 carry 24, 15, 6, 3, 4 and 2%, and the other 18 together 46%.", "These are the 8 modes with the largest shares of the heat on this mesh of 1,458 wavevectors, each with its number of equivalent wavevectors, its frequency, speed and lifetime, and their joint share: branch 2 at q = (0, 1/9, 1/9), ×4, 16 cm⁻¹, 3.1 km/s, 15 ps, 1.8%; branch 1 at q = (0, 1/9, 1/9), ×4, 15 cm⁻¹, 2.9 km/s, 13 ps, 1.4%; branch 1 at q = (1/9, 1/9, 0), ×4, 9 cm⁻¹, 1.4 km/s, 53 ps, 1.3%; branch 1 at q = (1/9, 1/9, −1/9), ×4, 8 cm⁻¹, 1.2 km/s, 62 ps, 1.2%; branch 2 at q = (0, 0, 1/9), ×2, 11 cm⁻¹, 1.8 km/s, 42 ps, 1.0%; branch 1 at q = (2/9, 1/9, −2/9), ×4, 19 cm⁻¹, 2.8 km/s, 14 ps, 1.0%; branch 1 at q = (0, 1/9, 0), ×2, 6 cm⁻¹, 1.4 km/s, 80 ps, 0.9%; branch 1 at q = (1/9, 0, −1/9), ×2, 12 cm⁻¹, 2.4 km/s, 19 ps, 0.9%. The modes nearest Γ also stand for the longer waves that the mesh misses, so their shares, and those of the lowest frequencies, depend on the mesh. The four-phonon rates are sampled at random, so the lifetime and share of a mode that is scattered mostly that way can be far off.", "It would be 60% higher without four-phonon scattering, 1% higher with one isotope of each element, and the same by relaxation times, which treat every collision as resisting the flow. Tunnelling between modes gives 27% of it, or 0.24 W/(m K), which is left out of the shares of the heat above. Our own correction for the longest sound waves, which phono3py's mesh samples poorly, gives 5% of the conductivity. In grains of 100 nm, whose walls scatter every phonon, it is 0.81 W/(m K), or 92% as much. That includes 0.24 W/(m K) of tunnelling, which was calculated again with the walls' scattering added to the modes' widths. Of the heat in those grains, tunnelling aside, half is carried below 70 cm⁻¹ and nine tenths below 163, and the lowest three branches carry 41%. With tunnelling, the conductivity within such a grain is 0.88 W/(m K) along a, 0.80 along b and 0.77 along c. Tunnelling isn't calculated again for the mean values without four-phonon scattering and with one isotope of each element, but is held at 0.24 W/(m K).", "By the fitted force constants, the lowest optical mode at Γ is 45 cm⁻¹, with 48% of its kinetic energy on Ge, 33% on Se and 19% on Sr; and the lowest mode of the waves that double the cell, at q = (1/2, 1/2, 1/2), is 28 cm⁻¹, with 44% of its kinetic energy on Se, 35% on Sr and 21% on Ge. Under 40 cm⁻¹ the fit can be off by tens of cm⁻¹, and can hide a weak instability. A mode can be low because its atoms are heavy, so these shares needn't show which atom is held most loosely.", "At 300 K its phonons are strongly damped. Heat then also shifts their frequencies, which is left out, and can change the value by a third or more.", "A separate calculation of its harmonic spectrum, by frozen waves, found no imaginary mode at its own wavevectors.", "The remaining notes are on the crystal's structure and ground state.", "Another structure of this formula, one from OQMD in space group Pmc2_1, lies 45 meV per atom below the crystal."]}, "run_times": {"this_property": ["Drawing of randomly displaced supercells: 1 s on 4 vCPUs (Intel Xeon).", "r²SCAN+rVV10 single point, 170 runs: from 5 s (24 atoms, 12 k-points) to 41 s (40 atoms, 12 k-points) on 16 vCPUs, summing to 44 min.", "r²SCAN+rVV10 single point, 12 runs (24 atoms, 9 k-points): 11 to 37 s each on 4 vCPUs, summing to 4.8 min.", "r²SCAN DFPT permittivity and Born charges with their ground state (8 atoms, 75 k-points, 196-point k-mesh for the density and further k-points of its own for the field's response): 65 s on 16 vCPUs (Intel Xeon).", "phono3py and FourPhonon, phonon Boltzmann transport with three-phonon scattering and randomly sampled four-phonon processes, after a fit of force constants to given forces (8 atoms, 1,458 three-phonon q-points): 5.8 min on 16 vCPUs (AMD EPYC).", "Together these used 14 vCPU-hours."]}}